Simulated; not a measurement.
{"formula": "BaIrSi", "space_group": "Cmce", "property": "Bader charges", "method": {"name": "r²SCAN, with Bader's analysis of the density", "program": "our DFT code", "known_error": "In our tests on over 100 crystals, our DFT code's and VASP's mean charges of an element differed by 0.01 e in the median, and by about 0.3 e at most, in perchlorates, where our DFT code's match a calculation with all the electrons."}, "notes": ["A Bader charge is not an oxidation state: in a salt it's usually smaller, and in an alloy it also counts how the atoms share the space.", "Our own script averages the atoms' charges, and gives any maximum of the density on a bond between two like atoms of a non-metal or metalloid to those atoms.", "Electrons between the atoms, as in an electride, count as an atom's unless the density has a maximum there.", "The values leave out spin–orbit coupling."], "caution": "The crystal's structure or ground state is in some doubt; see the notes after the results.", "values": {"mean_charges_e": {"Ba": 1.33, "Ir": -2.21, "Si": 0.89}, "mean_basin_volumes_Å3": {"Ba": 28.2, "Ir": 33.7, "Si": 17.1}}, "structure": {"cell": {"a": 10.29, "b": 7.849, "c": 7.834}, "sites": [["Ba", "8d", 0.1889, 0, 0], ["Ir", "8f", 0, 0.1284, 0.371], ["Si", "8f", 0, 0.1664, 0.6662]], "relaxed_in": "r²SCAN", "starting_structure": "a calculated one from the Alexandria database"}, "ground_state": {"method": "r²SCAN", "program": "our DFT code", "energy_above_hull_meV_per_atom": 0, "magnetic_order": "none"}, "notes_on_the_results": {"notes": ["The remaining notes are on the crystal's structure and ground state.", "Learned potentials relaxed some other structures of this formula and put them higher, and DFT didn't calculate them, so one may still be lower."]}, "run_times": {"this_property": ["Our DFT code, r²SCAN single point with Bader charges (12 atoms, 300 k-points): 15 s on 16 vCPUs (AMD EPYC)."]}}